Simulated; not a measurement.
{"title": "Selective deposition: binding and first reactions of RuO₄ [ruthenium tetroxide] on bare Ta(110)", "notation": "A star marks what is bound to the surface.", "series": [{"series": "Selective deposition: RuO₄ [ruthenium tetroxide] on each surface", "what_changes": "the surface"}, {"series": "Selective deposition: each precursor on bare Ta(110)", "what_changes": "the precursor"}], "method": {"slab": "The slab was cut from the bulk crystal, with 4 atomic layers. The lowest 2 are held at the bulk's places. For this record DFT relaxed all but the 32 held atoms of the slab's 64 (Ta₆₄), in a periodic cell of 11.41 by 11.41 Å at 109° (1.23 nm²) that is 25 Å high.", "dft": "Plane-wave PAW DFT, with a cutoff of 540 eV (around which the plane waves fade out), a 3×3 mesh of k-points shifted from Γ by 0.5 and 0.5 of a step, Gaussian smearing of 0.2 eV and a dipole correction. Each gas is one molecule in a box, at the same cutoff. Structures were converged on r²SCAN+rVV10's own forces, to 0.03 eV/Å unless a doubt says otherwise, by our optimiser, in which a learned potential only chooses the next point. Each energy is then a single point with a search for lower electronic states, magnetic ones included. The values in optB88-vdW, rev-vdW-DF2 and RPBE are such single points on r²SCAN+rVV10's structures, and not those methods' own minima or saddles. RPBE has no dispersion term, so can put a state that dispersion binds, as it does a large adsorbed molecule, far too high.", "search_for_poses": "Poses of the whole molecule were proposed by the learned potential PET-MAD-S 1.6.0 and another learned potential, from 208 starts and by brief heating. DFT relaxed 8 of the lowest. The bound state is the lowest that stayed whole, of those and of the reactions' own starts, and a lower one may exist.", "search_for_reactions": "The sorts of reaction were chosen by rule, from the molecule's groups and the face's sites. Each was searched with the potential PET-MAD (PET-MAD-S 1.6, learned from r²SCAN without spin), with D3(BJ) added, from many docked starts at a few sites of each kind and from the lowest poses, by climbing from half-made bonds and by driving them. DFT followed the likeliest paths of the likeliest sorts, going by their tops and by how firmly their products are held. A product is its own path's, and a lower one may lie at another site. A saddle has a negative curvature in DFT, and was followed down on both sides. No barrier was searched for between the gas, the bound state and a path's own start. A lower path, or another reaction altogether, may exist.", "warnings": "The optimiser's points go through the program's interface for dynamics, which can warn of a trajectory's energy whenever the search jumps to an unrelated structure. A real change of electronic state at a given structure shows against its single point, and is then listed as a doubt.", "states": "All of these are r²SCAN+rVV10's, unless a key names another method. An atom's number is its place in the cell, and a bonded neighbour is any atom within about 1.3 times the sum of the covalent radii, which at a saddle can be a mere contact. Energies count from the surface before the step, with any arriving gas far away. An imaginary wavenumber is from DFT's curvature along a direction that the optimiser's model gave, so its size is a lower limit. Atoms' moments are Hirshfeld's. The dipole is the whole cell's, and is positive where its positive end is on top. Lists of vibrations hold the other atoms still, and so can give a smaller imaginary one. Positions are those of the molecule and the atoms that hold it, with the vacuum along +z."}, "known_errors": ["This method's transition states missed our check against measurements: r²SCAN+rVV10 put 18 of 19, mostly of small molecules on silicon and metals, lower against the gas than experiments do, and was off by 0.38 eV on average (76% of their mean size, or 3.7 decades in a rate at 250 °C), and rev-vdW-DF2 by 0.30 eV (59%). A second check judged r²SCAN+rVV10's mean errors by pass marks that we fixed beforehand. Its measurements are mostly of small molecules, and its desorptions mostly of weakly bound ones, near 200 K. The 55 free-energy barriers to desorption from metals were 22% off, mostly too high, which passes, but is no better than guessing one value for all (rev-vdW-DF2 was 30% off, mostly too low, and misses). Without Au and Ag r²SCAN+rVV10's error is 32%, which would miss. The 31 on bare oxides and graphite were 18% off, which passes (rev-vdW-DF2 was 29% off, and misses). The 20 prefactors of desorption were 1.5 decades off, mostly too high, which only just passes, but is no better than guessing one value for all. The 16 free-energy barriers to a first reaction on metals were 26% off, mostly too low, which misses (rev-vdW-DF2 was 26% off, mostly too low, and misses). The 14 free-energy barriers to a layer's decomposition on metals were 51% off, mostly too high, which misses, and is no better than guessing one value for all (rev-vdW-DF2 was 50% off, and misses). The worst was four times too high, in a perfect layer that left its fragments no free site, and 3 more layers gave no value. The 10 chances that a precursor reacts at a collision were 4.2 decades off, too high in 8, which misses, and is no better than guessing one value for all (rev-vdW-DF2 was 4.0 decades off, too high in 8, and misses). About half of those references are our estimates from the dose that saturates a face, whereas the calculation is for its best site. The 12 chances that H₂ or CH₄ reacts at a collision with a metal were 1.6 decades off, too high in 12, which passes (rev-vdW-DF2 was 1.0 decades off, too high in 10, and passes). The 43 full layers' densities were 27% off, which misses. On metals the outcome was right for 42 of 43 molecules that react on heating, and 18 of 27 that leave whole, which misses. Another 5 of its slowest cases hadn't ended. No rate was checked for a precursor of Mo, Ru or Hf, on a native oxide, or for any precursor on a layer.", "In r²SCAN+rVV10, 39 bound states moved by 0.02 eV on average (1% of the binding), and by 0.2 eV at most. The tops of 34 fastest reactions moved by 0.11 eV (11% of the barrier): four were lower by 0.1 to 0.5 eV, and three were higher, the worst by 0.8 and 1.2 eV. Once a slower reaction's top fell by 0.5 eV, which made it the fastest. Both searches share their potentials and their rules for sites, so they can miss the same path.", "Outside the rates, energies are electronic ones, extrapolated to no smearing, with no zero-point, thermal or entropy terms and no spin–orbit coupling. They hold for this slab and coverage, and the slab's size wasn't varied for this case.", "The face is one ideal slab, without steps, defects or impurities other than any that its description names, and it carries one such molecule in each cell.", "These are calculated steps on ideal slabs, and no forecast of whether or where a film grows, even where the methods agree. A rule that we built on such steps called 22 of 50 published cases of selective deposition rightly (44%), where always saying “no selectivity” gets 25."], "doubts": ["Some of these results are doubtful; see the notes after them."], "binding": {"relaxed_poses_above_the_lowest_in_r²SCAN+rVV10_eV": "0.00 (it reacted), 0.36 (it reacted), 2.37 (it reacted), 4.00 (it reacted), 4.00 (it reacted), 6.53 (it reacted), 8.09 (it reacted), 8.09 (it reacted). These are the relaxations' own energies, before any search for a lower magnetic state."}, "reactions": [{"sort": "scission of its Ru–O bond", "equation": "RuO₄ → Ru* + O* + O* + O* + O*, in which further bonds part too", "reacting_bonds": {"where_the_path's_search_began": "over one Ta atom", "bonds_to_break": ["Ru65–O68"], "pairs_that_the_search_drew_together": ["Ru65–Ta61", "O68–Ta61"]}, "outcome": "One saddle was found on the path.", "doubts": ["Some of these results are doubtful; see the notes after them."], "values": [{"quantity": "energy of the highest saddle, from the reactants apart", "eV": {"r²SCAN+rVV10": -14.48, "optB88-vdW": -12.89, "rev-vdW-DF2": -12.8, "RPBE": -10.86}, "agreement": "The slab's 3 methods with dispersion agree on the sign, and span 1.68 eV, or 12% of r²SCAN+rVV10's value. RPBE, without dispersion, has the same sign as r²SCAN+rVV10."}, {"quantity": "largest rise to a saddle on the path itself", "definition": "The energy of the saddle less that of the path's start. It isn't that of the equation as written, since other bonds have changed too (in the path's start, Ta49–Ru65, Ta49–O66, Ta52–Ru65, Ta52–O66, Ta52–O67, Ta53–O66, Ta60–O69, Ta61–O69 and 4 more formed, and Ru65–O66, Ru65–O67 and Ru65–O69 parted).", "eV": {"r²SCAN+rVV10": 0.01, "optB88-vdW": 0.0, "rev-vdW-DF2": 0.01, "RPBE": -0.02}, "agreement": "The slab's 3 methods with dispersion span 0.01 eV."}, {"quantity": "reaction energy with all the products on the surface, from the reactants apart", "eV": {"r²SCAN+rVV10": -17.4, "optB88-vdW": -15.61, "rev-vdW-DF2": -15.48, "RPBE": -13.56}, "agreement": "The slab's 3 methods with dispersion agree on the sign, and span 1.92 eV, or 11% of r²SCAN+rVV10's value. RPBE, without dispersion, has the same sign as r²SCAN+rVV10."}], "notes": ["In the potential, 8 of the 31 paths that were found reached the product with no saddle."], "states": [{"state": "the path's start", "is": "a minimum", "energy_eV": -14.49, "lengths_Å": {"Ru65–O68": 2.21, "Ru65–Ta61": 2.77, "O68–Ta61": 2.1}, "bonded_neighbours_Å": {"Ta61": "O68 2.10, O69 2.10, Ru65 2.77, 10 Ta at 2.87 to 3.34", "Ru65": "O69 2.21, O68 2.21, O66 2.21, O67 2.21, Ta49 2.49, Ta64 2.49, Ta52 2.77, Ta61 2.77", "O68": "Ta61 2.10, Ta49 2.17, Ta50 2.21, Ru65 2.21"}, "bader_charges_e": {"Ta61": 0.81, "Ru65": 0.42, "O68": -1.23, "sum over the atoms from the gas": -4.48}, "work_function_eV": 4.63, "dipole_e_Å": 0.27, "other_bonds_since_the_reactants": "Ta49–Ru65, Ta49–O66, Ta49–O68, Ta50–O68, Ta52–Ru65, Ta52–O66, Ta52–O67, Ta53–O66 and 6 more formed, and Ru65–O66, Ru65–O67 and Ru65–O69 parted"}, {"state": "the saddle", "is": "a saddle", "energy_eV": -14.48, "lengths_Å": {"Ru65–O68": 2.38, "Ru65–Ta61": 2.8, "O68–Ta61": 2.09}, "imaginary_wavenumber_per_cm": 215, "bonded_neighbours_Å": {"Ta61": "O68 2.09, O69 2.10, Ru65 2.80, 10 Ta at 2.87 to 3.36", "Ru65": "O69 2.22, O66 2.22, O68 2.38, O67 2.38, Ta49 2.47, Ta64 2.47, Ta61 2.80, Ta52 2.80", "O68": "Ta61 2.09, Ta50 2.10, Ta49 2.23, Ru65 2.38"}, "bader_charges_e": {"Ta61": 0.82, "Ru65": 0.28, "O68": -1.24, "sum over the atoms from the gas": -4.66}, "moments_muB": {"cell": 0.86, "Ta61": 0.01, "Ru65": 0.71, "O68": 0.03}, "work_function_eV": 4.59, "dipole_e_Å": 0.29, "other_bonds_since_the_reactants": "Ta49–Ru65, Ta49–O66, Ta49–O68, Ta50–O68, Ta52–Ru65, Ta52–O66, Ta52–O67, Ta53–O66 and 6 more formed, and Ru65–O66, Ru65–O67 and Ru65–O69 parted"}, {"state": "the path's end", "is": "a minimum", "energy_eV": -17.4, "lengths_Å": {"Ru65–O68": 3.69, "Ru65–Ta61": 2.82, "O68–Ta61": 2.06}, "bonded_neighbours_Å": {"Ta61": "O69 2.05, O68 2.06, Ru65 2.82, 10 Ta at 2.87 to 3.51", "Ru65": "O69 2.19, O66 2.19, Ta64 2.45, Ta49 2.45, Ta61 2.82, Ta52 2.82", "O68": "Ta62 2.02, Ta50 2.03, Ta61 2.06"}, "bader_charges_e": {"Ta61": 0.93, "Ru65": -0.25, "O68": -1.28, "sum over the atoms from the gas": -5.3}, "work_function_eV": 4.39, "dipole_e_Å": 0.42, "other_bonds_since_the_reactants": "Ta49–Ru65, Ta49–O66, Ta50–O68, Ta51–O67, Ta52–Ru65, Ta52–O66, Ta52–O67, Ta53–O66 and 6 more formed, and Ru65–O66, Ru65–O67 and Ru65–O69 parted"}], "vibrations_at_its_top": {"method": "r²SCAN+rVV10, harmonic, with imaginary wavenumbers written as negative", "moving_atoms": "O4Ru", "zero_point_energy_less_the_reactants_eV": -0.09, "wavenumbers_per_cm": [445, 445, 441, 435, 337, 330, 315, 296, 289, 281, 203, 203, 136, 119, -208]}, "positions_Å": {"the saddle": "Ta49 3.85 5.48 12.81; Ta50 2.81 8.00 13.01; Ta52 4.76 2.68 13.01; Ta53 6.57 5.29 13.04; Ta60 -0.87 2.78 13.03; Ta61 0.94 5.39 13.01; Ta63 2.90 0.07 13.01; Ta64 1.86 2.59 12.81; Ru65 2.85 4.04 14.55; O66 5.03 4.36 14.24; O67 3.35 1.73 14.22; O68 2.35 6.34 14.22; O69 0.68 3.71 14.24", "the path's end": "Ta49 3.73 5.45 12.81; Ta50 2.69 8.01 12.96; Ta51 2.26 10.74 12.97; Ta52 4.82 2.65 13.14; Ta53 6.53 5.30 13.03; Ta60 -0.83 2.77 13.03; Ta61 0.88 5.41 13.14; Ta62 -0.36 8.09 12.97; Ta63 3.02 0.06 12.96; Ta64 1.97 2.62 12.81; Ru65 2.85 4.03 14.61; O66 4.98 4.39 14.22; O67 4.56 0.82 14.03; O68 1.14 7.25 14.03; O69 0.73 3.68 14.22"}, "notes_on_the_results": {"doubts": ["At the path's start Ru65–O68 parted already. No saddle was located for that, and one may lie higher.", "By the path's start, Ta49–Ru65, Ta49–O66, Ta52–Ru65, Ta52–O66, Ta52–O67, Ta53–O66, Ta60–O69, Ta61–O69 and 4 more formed, and Ru65–O66, Ru65–O67 and Ru65–O69 parted too. The energies include that.", "By the path's end, Ta51–O67 formed too. The energies include that.", "The single point of the saddle has a force of 0.41 eV/Å, where the run that made its structure had 0.02. That run had no spin, and the single point has moments."]}}], "rates": {"about": "Rates are by transition-state theory, from each named method's energies on r²SCAN+rVV10's structures, with a value for each temperature. The spread is the range of the methods' logarithms. rev-vdW-DF2 and optB88-vdW are close kin, so their agreement shows little. Gases are ideal, with their translation, rigid rotation, symmetry number and spin. Calculated vibrations are r²SCAN+rVV10's harmonic ones, of the whole molecule and of the surface's light atoms that it engages. A small imaginary one counts as real, and any under 50 cm⁻¹ is raised to that. Every site is taken to cover 0.2 nm², to match the calculated one, to ignore its neighbours and to trap each molecule that strikes it while it's empty. Desorption follows from that by detailed balance. “At once” marks a constant over kT/h, about 10¹³ s⁻¹, where this theory fails and no spread is given. A reaction's rate is how fast an unreacted site is converted for good, if that were its only reaction. A product can fall back until its by-product leaves, or until a further step uses it up, which is assumed to take a second. Only the time that a site spends unreacted is counted, so a rate can exceed that step's. The rate includes the wait for a molecule, so it can't exceed the collisions, and methods that all reach that limit may still differ on the barrier. Tunnelling, other conformers and a weakly bound molecule's free gliding are left out, so the spread isn't the whole error. These are single steps on an ideal face, and not rates of growth.", "celsius": [150, 250, 350, 450], "gas_pressure_Pa": 10, "log10_collisions_with_a_site_per_second": [4.3, 4.3, 4.2, 4.2], "reactions": [{"equation": "RuO₄ → Ru* + O* + O* + O* + O*, in which further bonds part too", "vibrations": "calculated", "log10_reverse_rate_constant_per_second": {"r²SCAN+rVV10": [-20.5, -13.9, -9.4, -6.1], "rev-vdW-DF2": [-17.6, -11.5, -7.4, -4.4], "optB88-vdW": [-18.1, -11.9, -7.8, -4.7], "spread": [2.9, 2.4, 2.0, 1.7]}, "log10_chance_that_a_colliding_molecule_reacts_before_it_leaves": {"r²SCAN+rVV10": [0.0, 0.0, 0.0, 0.0], "rev-vdW-DF2": [0.0, 0.0, 0.0, 0.0], "optB88-vdW": [0.0, 0.0, 0.0, 0.0], "spread": [0.0, 0.0, 0.0, 0.0]}, "log10_rate_per_site_per_second": {"r²SCAN+rVV10": [4.3, 4.3, 4.2, 4.2], "rev-vdW-DF2": [4.3, 4.3, 4.2, 4.2], "optB88-vdW": [4.3, 4.3, 4.2, 4.2], "spread": [0.0, 0.0, 0.0, 0.0]}}]}, "notes_on_the_results": {"doubts": ["No bound state of the whole molecule was found, as the poses that DFT relaxed reacted.", "The search for poses also met a reacted state (RuO₄ → Ru* + O* + O* + O* + O*) at about -18.4 eV in r²SCAN+rVV10, below the bound molecule and every product on the surface that is given. No path to it is given, so the molecule may be held more firmly than these values and rates suggest."]}, "run_times": ["placing of the adsorbate's starts, by geometry alone: 2 s on 4 vCPUs (AMD EPYC).", "relaxations with a learned potential, and not DFT (69 atoms): 42 s on one shared H100.", "search for poses with the learned potential PET-MAD-S 1.6.0 and D3 (69 atoms): 690 s on 16 vCPUs (AMD EPYC).", "r²SCAN+rVV10 relaxation, with the learned potential PET-MAD choosing the steps, 9 runs (64 to 69 atoms): 345 to 13,735 s each on 16 vCPUs (AMD EPYC, Intel Xeon).", "r²SCAN+rVV10 single point, with a search for lower electronic states, 4 runs (64 to 69 atoms): 1,529 to 7,410 s each on 16 vCPUs (AMD EPYC, Intel Xeon).", "r²SCAN+rVV10 relaxation of a molecule in the DFT code, with the learned potential PET-MAD choosing the steps (5 atoms): 27 s on 8 vCPUs (AMD EPYC).", "r²SCAN+rVV10 single point of a molecule in the DFT code, with a search for lower electronic states (5 atoms): 35 s on 8 vCPUs (AMD EPYC).", "search for the step's paths with the learned potential PET-MAD and D3(BJ) (69 atoms): 1,580 s on 16 vCPUs (AMD EPYC).", "r²SCAN+rVV10 search for saddles and their ends in the DFT code, with the learned potential PET-MAD choosing the steps, 2 runs (69 atoms): 18,386 to 54,124 s each on 32 vCPUs (Intel Xeon).", "anneals by molecular dynamics, and relaxations with a learned potential, and not DFT (69 atoms): 46 s on one shared H100.", "rev-vdW-DF2 single point of a molecule in the DFT code, with a search for lower electronic states (5 atoms): 14 s on 8 vCPUs (AMD EPYC).", "optB88-vdW single point of a molecule in the DFT code, with a search for lower electronic states (5 atoms): 13 s on 8 vCPUs (AMD EPYC).", "RPBE single point of a molecule in the DFT code, with a search for lower electronic states (5 atoms): 11 s on 8 vCPUs (AMD EPYC).", "a run of the DFT code that needed more memory (64 atoms): 828 s on 16 vCPUs (AMD EPYC).", "rev-vdW-DF2 single point, with a search for lower electronic states (64 atoms): 574 s on 32 vCPUs (Intel Xeon).", "optB88-vdW single point, with a search for lower electronic states (64 atoms): 837 s on 16 vCPUs (AMD EPYC).", "RPBE single point, with a search for lower electronic states (64 atoms): 863 s on 16 vCPUs (Intel Xeon).", "rev-vdW-DF2 single points on 3 structures in the DFT code, with a search for lower electronic states (69 atoms): 2,198 s on 32 vCPUs (Intel Xeon).", "optB88-vdW single points on 3 structures in the DFT code, with a search for lower electronic states (69 atoms): 1,390 s on 32 vCPUs (AMD EPYC).", "RPBE single points on 3 structures in the DFT code, with a search for lower electronic states (69 atoms): 2,293 s on 32 vCPUs (AMD EPYC).", "r²SCAN+rVV10 force constants by finite differences in the DFT code, 2 runs (69 atoms): 3,864 to 11,395 s each on 16 vCPUs (Intel Xeon).", "r²SCAN+rVV10 force constants by finite differences in the DFT code (5 atoms): 96 s on 8 vCPUs (AMD EPYC)."]}